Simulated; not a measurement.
{"formula": "ScTaNi2Pt4", "space_group": "Pmm2", "property": "relaxed structure and formation energy", "method": {"name": "r²SCAN", "program": "our DFT code", "known_error": "On magnetic metals in our tests, it missed measured formation enthalpies by 0.08 eV per atom and volumes by 2% on average. Its competing phases and elements may have used any of our builds. Put on one zero, their energies agreed within 0.13 meV per atom in nine of ten, but about one magnetic run in fifty ended in another state."}, "notes": ["A learned potential took the relaxation's first steps, and DFT finished it. No distortion of lower symmetry was looked for, except any that an order of spins or orbitals brings, so the crystal may be unstable against one.", "The values with spin–orbit coupling rest on a further run, with no atom moved and the spins started along c. All the others leave it out. In our tests on six compounds, our DFT code and VASP differed by 0.01 eV per atom on average in the coupling's effect on the formation energy.", "The hull is built from a list of measured and predicted phases of these elements, in the same method. Most of those were relaxed by a learned potential and then loosely by DFT, which in a few left the potential's cell as it was.", "In our tests the cohesive energies of 22 transition metals missed by 0.4 eV per atom on average, and a compound carries its elements' errors in proportion.", "The states at the Fermi level are averaged over about 0.1 eV.", "A label such as Ni1 counts that element's sites, in the structure's order.", "Our list of phases has no other structure of this formula, so none was compared."], "caution": "Some of these results are doubtful; see the notes after them.", "structure": {"cell": {"a": 4.411, "b": 5.5, "c": 4.852}, "sites": [["Sc", "1a", 0, 0, 0], ["Ta", "1d", 0.5, 0.5, 0.3128], ["Ni", "1b", 0, 0.5, 0.983], ["Ni", "1c", 0.5, 0, 0.3507], ["Pt", "2g", 0, 0.249, 0.4816], ["Pt", "2h", 0.5, 0.2554, 0.8337]], "relaxed_in": "r²SCAN", "before_relaxation": {"source": "a calculated one from the Open Quantum Materials Database", "space_group": "Pmm2", "cell": {"a": 4.44, "b": 5.545, "c": 4.876}, "sites": [["Sc", "1a", 0, 0, 0], ["Ta", "1d", 0.5, 0.5, 0.3147], ["Ni", "1b", 0, 0.5, 0.9868], ["Ni", "1c", 0.5, 0, 0.35], ["Pt", "2g", 0, 0.2492, 0.4828], ["Pt", "2h", 0.5, 0.255, 0.8352]]}}, "values": {"formation_energy_eV_per_atom": -0.772, "energy_above_hull_meV_per_atom": 56, "cohesive_energy_eV_per_atom": 6.27, "band_gap_eV": 0.0, "states_at_fermi_level_per_eV_per_atom": 0.54, "unenhanced_sommerfeld_coefficient_mJ_per_K2_per_mol_of_atoms": 1.27, "density_g_per_cm3": 15.85, "volume_Å3_per_atom": 14.71, "magnetic_order": "antiferromagnetic", "kind_of_order_is_decided_in_this_method": false, "net_moment_μB_per_formula_unit": 0.0, "formation_energy_with_spin_orbit_eV_per_atom": -0.759, "band_gap_with_spin_orbit_eV": 0.0, "states_at_fermi_level_with_spin_orbit_per_eV_per_atom": 0.54, "dimensions_of_bonding": 3, "is_polar": true, "nearest_neighbours_Å": {"Ni–Pt": 2.67, "Ta–Pt": 2.69, "Sc–Pt": 2.71}, "neighbours": {"Sc": "8 Pt (2 at 2.71, 4 at 2.74 and 2 at 2.86 Å) and 4 Ni (2 at 2.75 and 2 at 2.79 Å) [anticuboctahedron]", "Ta": "8 Pt (2 at 2.69, 4 at 2.73 and 2 at 2.86 Å) and 4 Ni (2 at 2.72 and 2 at 2.76 Å) [anticuboctahedron]", "Ni1": "8 Pt (4 at 2.68, 2 at 2.79 and 2 at 2.80 Å), 2 Ta at 2.72 Å and 2 Sc at 2.75 Å [anticuboctahedron]", "Ni2": "8 Pt (4 at 2.67, 2 at 2.73 and 2 at 2.88 Å), 2 Ta at 2.76 Å and 2 Sc at 2.79 Å [anticuboctahedron]", "Pt1": "4 Ni (2 at 2.67, 1 at 2.79 and 1 at 2.80 Å), 2 Sc at 2.71 and 2.86 Å, 2 Ta at 2.73 Å and 4 Pt (1 at 2.74, 1 at 2.76 and 2 at 2.79 Å) [anticuboctahedron]", "Pt2": "4 Ni (2 at 2.68, 1 at 2.73 and 1 at 2.88 Å), 2 Ta at 2.69 and 2.86 Å, 4 Pt (1 at 2.69, 2 at 2.79 and 1 at 2.81 Å) and 2 Sc at 2.74 Å [anticuboctahedron]"}, "shortest_distances_of_other_pairs_Å": {"Sc–Ta": 3.84, "Ni–Ni": 3.95}, "lowest_mixture_of_other_formulas": [{"formula": "ScPt3", "space_group": "Pm-3m", "share_of_atoms": 0.5, "formation_energy_eV_per_atom": -1.119, "structure_is_from": "the Materials Project"}, {"formula": "TaNi2Pt", "space_group": "Pmn2_1", "share_of_atoms": 0.5, "formation_energy_eV_per_atom": -0.537, "structure_is_from": "our own calculations"}], "energy_above_that_mixture_meV_per_atom": 56}, "notes_on_the_results": {"notes": ["The formation energy is relative to hcp Sc (ferromagnetic in r²SCAN, unlike the real metal; the moments lower that metal by about 40 meV per Sc atom), bcc Ta, ferromagnetic fcc Ni and fcc Pt.", "The magnetic order is undecided, since the lowest states are too close to rank with confidence. Only some starts reach its moments, and DFT often gives such a metal moments that the real one lacks, so this one's may not be real."]}, "run_times": {"relaxation_and_ground_state": ["The learned potential PET-OMat, first guess at the structure, which DFT may not use (8 atoms): 10 s on 4 vCPUs (AMD EPYC).", "Our DFT code, r²SCAN single point, 8 runs (8 atoms): from 15 s (256 k-points, light settings) to 46 s (256 k-points, spin-polarised, light settings) on 4 vCPUs (AMD EPYC), summing to 3.8 min.", "Our DFT code, r²SCAN single point, 9 runs (16 atoms, spin-polarised): from 20 s to 46 s (both of those: 128 k-points, light settings) on 16 vCPUs (AMD EPYC), summing to 4.4 min.", "Our DFT code, r²SCAN relaxation, 5 runs: from 14 s (8 atoms, 756 k-points, 3 steps) to 59 s (16 atoms, 378 k-points, spin-polarised, 5 steps) on 16 vCPUs (AMD EPYC), summing to 2.5 min.", "Our DFT code, r²SCAN single point with band energies (16 atoms, 378 k-points, bands at 192 k-points, spin-polarised): 85 s on 16 vCPUs (AMD EPYC).", "Our DFT code, r²SCAN single point with density of states (16 atoms, 96 k-points, 768-point k-mesh for the density of states, spin-polarised): 36 s on 16 vCPUs (AMD EPYC).", "Our DFT code, r²SCAN+SOC single point with density of states (16 atoms, 96 k-points, 768-point k-mesh for the density of states): 1.8 min on 16 vCPUs (AMD EPYC).", "Together these used 3.1 vCPU-hours."]}}